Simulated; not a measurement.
{"formula": "PbGaPuO5", "space_group": "C2/c", "property": "orbital make-up of the electronic states", "method": {"name": "r²SCAN+U (U = 1 eV on Pu), with Löwdin's projections of the states", "program": "dft", "known_error": "We haven't tested it with a U on an f shell, and without a U another choice of orbitals often changes a share by 10 to 60% of itself, and typically moves a centre by 0.1 eV, or by 0.3 for an early metal's d and 0.7 for a metal's p."}, "notes": ["The DFT code projects the states on free atoms' orbitals, made orthogonal by Löwdin's method, and our own script averages over energy, so counts and shares are approximate.", "A shell's centre is the mean energy of the middle 80% of its filled states, over all its element's atoms, and its marks are the means around their 10% and 90% points. Its count includes its share of the bonds, so a formally empty shell has one too.", "What a shell has below the lowest energy that is counted, as in the 2s bands of N, O and F, is left out, so its count can be short.", "Energies are from the valence-band top, and states are counted down to −12 eV, or −17 for Pb 6s and Ga 4s. A shell may have gaps between its marks, so its centre is a mean and needn't be a level. Weight in a distant band can pull a mark far out, and the centre too.", "The U lowers the filled states of the shell that it acts on and raises the empty ones, so these figures depend on its size.", "In reality the 5f states of Pu are much changed by spin–orbit coupling and by correlation, which are left out, so their figures are only a rough guide.", "The shares of the highest filled and the lowest empty state are means over any states that are degenerate with them. Those within 0.3 eV can differ, since a flatter band nearby can outweigh that state.", "The rest of the states lies in shells that aren't named, such as most elements' outer s, or in no orbital, as between the atoms. Most metals' empty p shells aren't projected on, so their neighbours' counts and shares take in part of that weight.", "The d shell of Pu is wide enough to take in part of the neighbours' states, so its weight in the filled states can be too high.", "These states are calculated without spin–orbit coupling, which would split Pb 6p.", "The remaining notes are on the crystal's structure and ground state.", "r²SCAN+U can choose the wrong magnetic order, or give one to a crystal that really has none."], "caution": "The crystal's structure or ground state is in some doubt; see the notes after the results.", "values": {"filled_shells": {"Pb 6s": {"electrons_per_atom": 1.8, "centre_eV": -5.49, "lower_mark_eV": -7.2, "upper_mark_eV": -0.8}, "Pb 6p": {"electrons_per_atom": 0.8, "centre_eV": -3.1, "lower_mark_eV": -4.3, "upper_mark_eV": -1.5}, "Ga 4s": {"electrons_per_atom": 0.6, "centre_eV": -6.29, "lower_mark_eV": -14.2, "upper_mark_eV": -4.4}, "Ga 4p": {"electrons_per_atom": 0.8, "centre_eV": -3.59, "lower_mark_eV": -5.0, "upper_mark_eV": -2.0}, "Pu 6d": {"electrons_per_atom": 1.5, "centre_eV": -3.73, "lower_mark_eV": -6.4, "upper_mark_eV": -1.8}, "Pu 5f": {"electrons_per_atom": 4.6, "centre_eV": -1.91, "lower_mark_eV": -3.5, "upper_mark_eV": -0.5}, "O 2p": {"electrons_per_atom": 4.8, "centre_eV": -2.52, "lower_mark_eV": -4.7, "upper_mark_eV": -1.0}}, "shares_within_0.3_eV_of_the_valence_band_top_percent": {"O 2p": 54, "Pu 5f": 31, "Pb 6s": 8, "Pu 6d": 1, "Pb 6p": 1, "the rest": 3}, "shares_within_0.3_eV_of_the_conduction_band_bottom_percent": {"Pu 5f": 91, "O 2p": 5, "the rest": 2}, "shares_of_the_highest_filled_state_percent": {"O 2p": 56, "Pu 5f": 27, "Pb 6s": 12, "Pu 6d": 1, "the rest": 4}, "shares_of_the_lowest_empty_state_percent": {"Pu 5f": 82, "O 2p": 9, "Pb 6p": 1, "Ga 4s": 1, "Ga 4p": 1, "the rest": 6}, "other_spins_edge_below_the_valence_band_top_eV": 0.45, "other_spins_edge_above_the_conduction_band_bottom_eV": 0.49, "top_and_bottom_have_opposite_spins": false}, "structure": {"cell": {"a": 7.095, "b": 9.642, "c": 7.83, "beta": 113.88}, "sites": [["Pb", "4e", 0, 0.3326, 0.25], ["Ga", "4e", 0, 0.6845, 0.25], ["Pu", "4a", 0, 0, 0], ["O", "4e", 0, 0.0804, 0.25], ["O", "8f", 0.1061, 0.2059, 0.6159], ["O", "8f", 0.1891, 0.4374, 0.9145]], "relaxed_in": "r²SCAN+U (U = 1 eV on Pu)", "starting_structure": "a calculated one from the Alexandria database"}, "ground_state": {"method": "r²SCAN+U", "program": "dft", "energy_above_hull_meV_per_atom": 117, "magnetic_order": "ferromagnetic"}, "notes_on_the_results": {"notes": ["The remaining notes are on the crystal's structure and ground state.", "The ground state's moments on plutonium are the spins alone, without the orbital moments that spin–orbit coupling brings. The real moments on plutonium, and their order, may be quite different, or they may vanish.", "The electrons with a U may settle in several states, and this is the lowest that a search found in this cell."]}, "run_times": {"this_property": ["r²SCAN+U single point with density of states (16 atoms, 100 k-points, 968-point k-mesh for the density of states, spin-polarised): 2.0 min on 16 vCPUs (Intel Xeon)."]}}